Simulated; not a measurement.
{"title": "Electromigration barriers: the Ni vacancy on Ni2Al3(0001)", "crystal": {"formula": "Ni2Al3", "structure": "D513", "space group": "P-3m1 (164)", "r²SCAN conventional cell's edges in Å, and its angles": [4.006, 4.006, 4.866, 90.0, 90.0, 120.0]}, "face": "An ideal cut, bare and relaxed, with no search for a reconstruction or segregation. It has Al outermost. Of this plane's 5 ideal cuts it's the lowest in r²SCAN, at the exact composition. Those cuts are all between whole layers. A face with only part of its top layer wasn't among them, and can be lower.", "method": "Plane-wave PAW DFT, in a periodic slab of 90 atoms, 8.2 Å thick, with its lowest layers held, about 15 Å of vacuum and a dipole correction, at the perfect crystal's lattice at 0 K, with no spin–orbit coupling or zero-point energy. The learned potential PET-MAD proposed the starting structures, and gives none of the values. Structures and vibrations are r²SCAN's, without spin, with 0.25 eV of Gaussian smearing and k-points about 0.26 Å⁻¹ apart. Energies are single points on an interpolated mesh that is twice as fine, extrapolated from 0.15 eV of smearing to none, each with a search for lower electronic and magnetic states at 0.30 Å⁻¹. PBEsol and RPBE take those structures, scaled to their own volumes of the crystal. The smooth cutoff's middle is 480 eV in r²SCAN and 360 eV in the others. The vibrations of the saddle of hop 4 were run separately, in 6 minutes on an H100, and aren't among its listed runs.", "lab_check": "This method missed its lab check. The main method differed from 11 measured barriers of a metal's own adatom, on faces of Al, Cu, Ir, Rh and W, by 22% on average (9 too high), and gave no value for 1 more. Our limit for passing is 20%. Vacancies, formation energies and compounds' faces are unchecked.", "our_tests": "In r²SCAN, on pure metals, larger slabs moved 47 defects' easiest barriers on average by 5% of their mean size (0.29 eV at most, and 8 by over 10%), their formation energies by 10% (0.22 eV, and 22), and 39 activation energies by 4% (0.28 eV, and 7). Denser k-points moved barriers and activation energies by under 1% on average, and δD's prefactor by up to twofold. Compounds' faces weren't tested so. A search can miss a lower form or route. ", "about": "As this defect travels it carries 1 Ni atom the other way. A migration barrier is the highest saddle of the lowest route found on which the defect advances without end, over the lowest form that has the same atoms, which needn't lie on that route. How much it carries depends on its number too, so the activation energy adds its formation energy, with atoms taken from or given to the bulk. That is an effective energy at 300 °C, with the chemical potentials that the bulk's single defects set at the exact composition. δD is its number per area in equilibrium, with its vibrations' entropy, times its diffusion coefficient and an atom's volume, on a terrace with no steps or thermal expansion. Neither δD nor the activation energy is given where it forms for under 0.15 eV in this slab, since a face with so cheap a defect wouldn't stay as it was cut. Rates are from classical harmonic transition-state theory, with the forms in equilibrium with each other, and are poor for barriers under about 0.15 eV. All methods use r²SCAN's vibrations of all the free atoms, in which any mode under 0.9 THz counts as that, but for a saddle's unstable one. Diffusion is that of a walk on the listed hops. A hop with no prefactor of its own takes that of r²SCAN's limiting one, and a form with no vibrations of its own takes the entropy of r²SCAN's lowest. The walk's count of parallel paths can be threefold off. The temperatures stand for a working chip, an accelerated test and the hottest step in making its wiring, at zero pressure. The current's force isn't calculated here. Lengths are in Å, volumes in Å³, charges in e and moments in μB. Directions have three indices. Bader charges are rough, and are left out where the program found their basins unstable.", "search": {"about": "The potential tried hops of near atoms of either element into an empty site, and of two in a chain where one alone fell back. The defect had to stay within about 5 Å across, with at most three further misplaced atoms or empty sites, and no deeper than 1.6 Å. It sought no saddle over 7 eV. r²SCAN screened the likely hops by single points, and refined the lowest routes by climbing-image elastic bands.", "on the potential": {"forms": 7, "elastic bands": 31}, "in r²SCAN": {"single points": 11, "relaxations": 4, "elastic bands": 4}}, "supercell": [[-6.009, 10.4079, 0.0], [-12.018, 0.0, 0.0], [0.0, 0.0, 23.0]], "top layers of the clean face, in r²SCAN": {"Al": {"mean Bader charge": 1.61}, "Ni": {"mean Bader charge": -2.42}}, "forms, with energies over each method's lowest": [{"form": 1, "energy, eV": {"r²SCAN": 0.0, "PBEsol": 0.0, "RPBE": 0.0}, "in r²SCAN": {"parts": [{"part": "Ni vacancy", "site's depth under the top": 0.9, "neighbours": {"Al": "4 at 2.35, 3 at 2.85", "Ni": "3 at 2.74"}, "neighbours in the perfect cell": {"Al": "3 at 2.41, 1 at 2.42, 3 at 2.48", "Ni": "3 at 2.75"}, "neighbours' mean Bader charges": {"Al": 1.51, "Ni": -3.0}}], "structure": {"elements, in order": "Al18Ni18Al36Ni17", "positions": [[-10.015, 8.095, 6.5], [-12.018, 6.9386, 8.2115], [-8.012, 4.6257, 6.5], [-10.015, 3.4693, 8.2115], [-6.009, 8.095, 6.5], [-8.012, 6.9386, 8.2115], [-6.009, 1.1564, 6.5], [-8.012, 0.0, 8.2115], [-4.006, 4.6257, 6.5], [-6.009, 3.4693, 8.2115], [-14.021, 8.095, 6.5], [-4.006, 6.9386, 8.2115], [-2.003, 1.1564, 6.5], [-4.006, 0.0, 8.2115], [-12.018, 4.6257, 6.5], [-2.003, 3.4693, 8.2115], [-10.015, 1.1564, 6.5], [0.0, 0.0, 8.2115], [-8.012, 9.2515, 7.5003], [-10.015, 8.095, 8.9226], [-6.009, 5.7822, 7.5003], [-8.012, 4.6257, 8.9226], [-16.024, 9.2515, 7.5003], [-6.009, 8.095, 8.9226], [-4.006, 2.3129, 7.5003], [-6.009, 1.1564, 8.9226], [-14.021, 5.7822, 7.5003], [-4.006, 4.6257, 8.9226], [-12.018, 9.2515, 7.5003], [-14.021, 8.095, 8.9226], [-12.018, 2.3129, 7.5003], [-2.003, 1.1564, 8.9226], [-10.015, 5.7822, 7.5003], [-12.018, 4.6257, 8.9226], [-8.012, 2.3129, 7.5003], [-10.015, 1.1564, 8.9226], [-8.033, 9.2393, 9.9053], [-10.015, 8.0951, 11.4511], [-11.9612, 6.9715, 13.1109], [-7.6799, 9.4433, 14.7262], [-6.0059, 5.7804, 9.8911], [-7.9962, 4.6452, 11.3603], [-10.015, 3.4202, 12.9588], [-5.9996, 5.7768, 14.6774], [-16.024, 9.2413, 9.8843], [-6.0179, 8.0716, 11.3603], [-8.0688, 6.9715, 13.111], [-16.0238, 9.2804, 14.654], [-4.006, 2.3165, 9.8911], [-5.9843, 1.1604, 11.3603], [-8.0547, 0.0247, 12.9587], [-4.006, 2.3238, 14.6774], [-14.0242, 5.7803, 9.8911], [-4.006, 4.6257, 11.3737], [-6.0091, 3.4693, 13.1136], [-14.0304, 5.7767, 14.6774], [-11.9971, 9.2394, 9.9052], [-14.0121, 8.0717, 11.3603], [-4.006, 6.9388, 13.1137], [-12.3506, 9.4435, 14.7263], [-12.0268, 2.3179, 9.8843], [-2.0277, 1.1605, 11.3603], [-4.006, -0.0655, 13.111], [-11.993, 2.2987, 14.654], [-10.015, 5.8064, 9.9052], [-12.0338, 4.6451, 11.3603], [-2.0029, 3.4693, 13.1137], [-10.015, 5.3984, 14.7262], [-8.0032, 2.318, 9.8843], [-10.0151, 1.1564, 11.3274], [0.0425, 0.0246, 12.9591], [-8.037, 2.2984, 14.654], [-7.998, 9.2596, 12.3484], [-6.0126, 5.7842, 12.3153], [-8.0085, 4.6329, 13.7919], [-16.0242, 9.2328, 12.2775], [-6.0134, 8.0885, 13.792], [-4.006, 2.3087, 12.3153], [-6.0011, 1.156, 13.7919], [-14.0173, 5.7843, 12.3153], [-4.006, 4.6258, 13.7992], [-12.032, 9.2596, 12.3484], [-14.0166, 8.0884, 13.7919], [-12.0341, 2.3221, 12.2774], [-2.0109, 1.156, 13.7919], [-10.0151, 5.7661, 12.3484], [-12.0215, 4.6329, 13.7919], [-7.9958, 2.3223, 12.2775], [-10.015, 1.1565, 13.755]]}}}, {"form": 2, "energy, eV": {"r²SCAN": 0.58, "PBEsol": 0.54, "RPBE": 0.36}, "in r²SCAN": {"parts": [{"part": "Al vacancy", "site's depth under the top": 0.0}, {"part": "Al on Ni's site", "site's depth under the top": 0.9}], "the parts' distances from each other, from an antisite's lattice site": [2.48]}}, {"form": 3, "energy, eV": {"r²SCAN": 1.3, "PBEsol": 1.27, "RPBE": 0.97}, "in r²SCAN": {"parts": [{"part": "Ni vacancy", "site's depth under the top": 0.9}, {"part": "Ni vacancy", "site's depth under the top": 0.9}, {"part": "Ni adatom", "height over the top": 0.6, "straight beneath": "Al, 2.3 down", "neighbours": {"Al": "1 at 2.31, 3 at 2.36", "Ni": "1 at 2.65"}}], "the parts' distances from each other": [4.01, 2.81, 2.81]}}, {"form": 4, "energy, eV": {"r²SCAN": 1.61, "PBEsol": 1.58, "RPBE": 1.19}, "in r²SCAN": {"parts": [{"part": "Al vacancy", "site's depth under the top": 0.0}, {"part": "Ni vacancy", "site's depth under the top": 0.9}, {"part": "Al on Ni's site", "site's depth under the top": 0.9}, {"part": "Ni adatom", "height over the top": 0.52, "straight beneath": "Al, 7.0 down", "neighbours": {"Al": "1 at 2.31, 1 at 2.35, 2 at 2.40", "Ni": "1 at 2.44"}}], "the parts' distances from each other, from an antisite's lattice site": [2.48, 2.48, 2.75, 4.01, 3.0, 2.79]}}], "hops, with energies likewise": [{"hop": 1, "from form": 4, "to form": 3, "moves": ["Al goes 1.99 Å, from Ni's site to Al's site"], "saddle, eV": {"r²SCAN": 1.71, "PBEsol": 1.61, "RPBE": 1.24}}, {"hop": 2, "from form": 2, "to form": 2, "moves": ["Al goes 4.42 Å, from Al's site to Al's site"], "saddle, eV": {"r²SCAN": 1.77, "PBEsol": 1.71, "RPBE": 1.32}}, {"hop": 3, "from form": 1, "to form": 3, "moves": ["Ni goes 2.8 Å, from Ni's site to off the sites"], "saddle, eV": {"r²SCAN": 2.21, "PBEsol": 2.09, "RPBE": 1.84}, "r²SCAN Vineyard prefactor from form 1, THz": 220.0}, {"hop": 4, "from form": 4, "to form": 2, "moves": ["Ni goes 3.04 Å, from off the sites to Ni's site"], "saddle, eV": {"r²SCAN": 2.31, "PBEsol": 2.19, "RPBE": 1.85}, "r²SCAN Vineyard prefactor from form 1, THz": 88.0}], "directions": {"in any direction": {"the hops in one period of r²SCAN's route, each in some orientation and sense": [3, 3], "limiting hop": {"r²SCAN": 3, "PBEsol": 3, "RPBE": 3}, "migration barrier, eV": {"r²SCAN": 2.21, "PBEsol": 2.09, "RPBE": 1.84, "spread": "0.36 eV, or 18% of their mean size"}, "activation energy, with its formation, eV": {"r²SCAN": 2.66, "PBEsol": 2.5, "RPBE": 2.29, "spread": "0.38 eV, or 15% of their mean size"}, "rates": {"r²SCAN unstable mode, i THz": 3.7, "r²SCAN Vineyard prefactor from form 1, in the fixed cell, THz": 220.0, "log10 of the passages over one such saddle each way, per second, over the number of defects in the lowest form": {"100 °C": {"r²SCAN": -15.5, "PBEsol": -13.9, "RPBE": -10.6, "spread": 4.9}, "300 °C": {"r²SCAN": -5.1, "PBEsol": -4.1, "RPBE": -1.9, "spread": 3.2}, "400 °C": {"r²SCAN": -2.2, "PBEsol": -1.3, "RPBE": 0.5, "spread": 2.7}}}, "log10 of the defect's own diffusion coefficient at 300 °C, in cm²/s": {"r²SCAN": -20.0, "PBEsol": -19.0, "RPBE": -16.7}, "log10 of δD, in cm³/s": {"100 °C": {"r²SCAN": -44.3, "PBEsol": -42.2, "RPBE": -39.1, "spread": 5.2}, "300 °C": {"r²SCAN": -31.8, "PBEsol": -30.4, "RPBE": -28.3, "spread": 3.5}, "400 °C": {"r²SCAN": -28.3, "PBEsol": -27.1, "RPBE": -25.4, "spread": 2.9}}, "limiting saddle, in r²SCAN": {"moving atoms": [{"element": "Ni", "off the straight line": 0.18, "neighbours": {"Al": "1 at 2.23, 1 at 2.29, 1 at 2.31", "Ni": "2 at 2.84"}, "Bader charge": -1.41}], "structure": {"elements, in order": "Al18Ni18Al36Ni17", "positions": [[-10.015, 8.095, 6.5], [-12.018, 6.9386, 8.2115], [-8.012, 4.6257, 6.5], [-10.015, 3.4693, 8.2115], [-6.009, 8.095, 6.5], [-8.012, 6.9386, 8.2115], [-6.009, 1.1564, 6.5], [-8.012, 0.0, 8.2115], [-4.006, 4.6257, 6.5], [-6.009, 3.4693, 8.2115], [-14.021, 8.095, 6.5], [-4.006, 6.9386, 8.2115], [-2.003, 1.1564, 6.5], [-4.006, 0.0, 8.2115], [-12.018, 4.6257, 6.5], [-2.003, 3.4693, 8.2115], [-10.015, 1.1564, 6.5], [0.0, 0.0, 8.2115], [-8.012, 9.2514, 7.5003], [-10.015, 8.095, 8.9226], [-6.009, 5.7822, 7.5003], [-8.012, 4.6257, 8.9226], [-16.024, 9.2514, 7.5003], [-6.009, 8.095, 8.9226], [-4.006, 2.3129, 7.5003], [-6.009, 1.1564, 8.9226], [-14.021, 5.7822, 7.5003], [-4.006, 4.6257, 8.9226], [-12.018, 9.2514, 7.5003], [-14.021, 8.095, 8.9226], [-12.018, 2.3129, 7.5003], [-2.003, 1.1564, 8.9226], [-10.015, 5.7822, 7.5003], [-12.018, 4.6257, 8.9226], [-8.012, 2.3129, 7.5003], [-10.015, 1.1564, 8.9226], [-8.0333, 9.2409, 9.8874], [-10.0783, 8.1414, 11.405], [-11.9645, 6.9702, 13.0899], [-7.891, 9.0766, 14.6542], [-6.0311, 5.777, 9.9224], [-7.9829, 4.5855, 11.4427], [-9.9827, 3.431, 12.9753], [-5.4944, 5.8904, 14.8955], [-16.0021, 9.2468, 9.8768], [-5.9711, 8.128, 11.3341], [-8.0607, 7.027, 12.6734], [-15.9765, 9.216, 14.6489], [-4.0047, 2.3169, 9.8932], [-5.9829, 1.1877, 11.3667], [-8.0629, -0.0086, 12.8812], [-3.9668, 2.3019, 14.6767], [-14.0256, 5.7682, 9.8889], [-4.0242, 4.6044, 11.3704], [-6.1206, 3.5704, 13.2664], [-14.0093, 5.766, 14.6553], [-12.0166, 9.263, 9.895], [-13.9926, 8.0596, 11.3438], [-3.9396, 6.9306, 12.9845], [-12.396, 9.4968, 14.7222], [-12.0248, 2.3153, 9.8864], [-2.0219, 1.1861, 11.3691], [-4.0269, -0.0552, 13.1029], [-12.0044, 2.3238, 14.6703], [-9.985, 5.7944, 9.9127], [-12.0219, 4.6158, 11.3555], [-1.9696, 3.4329, 13.1056], [-10.0277, 5.5114, 14.7866], [-8.014, 2.3204, 9.892], [-10.0466, 1.1405, 11.3397], [0.0295, -0.027, 13.1529], [-8.0491, 2.0831, 14.6962], [-7.9908, 9.3239, 12.2854], [-6.0006, 5.7955, 12.3944], [-7.7673, 5.9554, 14.6077], [-16.0355, 9.2291, 12.2747], [-5.9915, 8.0063, 13.774], [-4.0233, 2.3243, 12.3279], [-6.006, 1.2065, 13.8014], [-13.9887, 5.7579, 12.2923], [-3.9465, 4.5858, 13.7783], [-12.0335, 9.2699, 12.3461], [-13.9866, 8.0796, 13.7758], [-12.0275, 2.2794, 12.2992], [-2.0167, 1.0728, 13.8229], [-10.0258, 5.7566, 12.3415], [-11.9748, 4.6331, 13.7845], [-7.9963, 2.2874, 12.2992], [-10.0177, 1.1537, 13.7714]]}}}}, "for reference, copper's vacancy on (111), calculated alike": {"migration barrier, eV": {"r²SCAN": 0.74, "PBEsol": 0.75, "RPBE": 0.63}, "activation energy, with its formation, eV": {"r²SCAN": 1.61, "PBEsol": 1.68, "RPBE": 1.35}}, "doubts": ["Some of these results are doubtful; see the notes after them."], "notes_on_the_results": {"doubts": ["In r²SCAN the Al adatom on (0001) forms for under 0.15 eV, so in equilibrium this face wouldn't stay as it was cut."]}, "run_times": ["r²SCAN relaxation of the crystal, and its stresses in each functional, in the DFT code (5 atoms): 54 s on 16 vCPUs (AMD EPYC).", "r²SCAN relaxation of the clean face in the DFT code (10 atoms): 13 s on 16 vCPUs (AMD EPYC).", "r²SCAN relaxation, 5 runs (89 to 90 atoms): 17 to 88 s each on 16 vCPUs (AMD EPYC, Intel Xeon).", "r²SCAN single point, with a search for lower electronic states, in the DFT code, 9 runs (89 to 90 atoms): 263 to 871 s each on 16 vCPUs (AMD EPYC, AMD EPYC 9755, Intel Xeon, Intel Xeon 6975P-C).", "PBEsol single point, with a search for lower electronic states, in the DFT code, 9 runs (89 to 90 atoms): 84 to 244 s each on 16 vCPUs (AMD EPYC, AMD EPYC 9755, AMD EPYC 9R45, Intel Xeon, Intel Xeon 6975P-C).", "RPBE single point, with a search for lower electronic states, in the DFT code, 9 runs (89 to 90 atoms): 88 to 324 s each on 16 vCPUs (AMD EPYC, Intel Xeon, Intel Xeon 6975P-C).", "r²SCAN vibrations in the DFT code (90 atoms): 378 s on 16 vCPUs (Intel Xeon).", "search for forms and paths on a learned potential (89 atoms): 482 s on 16 vCPUs (AMD EPYC).", "r²SCAN single points on proposed structures in the DFT code, 2 runs (89 atoms): 179 to 266 s each on 16 vCPUs (Intel Xeon).", "r²SCAN climbing-image elastic band in the DFT code, 4 runs (89 atoms): 237 to 646 s each on 16 vCPUs (AMD EPYC, Intel Xeon).", "r²SCAN vibrations, for some of the atoms, in the DFT code, 6 runs (89 atoms): 1,522 to 7,622 s each on 16 vCPUs (AMD EPYC, Intel Xeon)."]}